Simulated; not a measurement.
{"formula": "BaTiO3", "space_group": "P4mm", "property": "pair of antisites", "of": {"defect": "Ba and Ti on each other's sites", "ends_as": "another defect, in which an exchanged atom lies far from the site that it was given", "charge": 0}, "method": {"name": "r²SCAN supercell, relaxed in a fixed cell", "program": "dft", "known_error": "It wasn't checked against measurement; in seven tests a larger cell changed it by up to 0.34 eV, and may change it by more where the two atoms aren't neighbours or leave their sites."}, "notes": ["Two nearby atoms of unlike elements, from among Ba and Ti, were exchanged in a supercell of 80 atoms that repeats every 11.2 Å, and all atoms were relaxed in the fixed cell.", "Only the neutral defect was calculated, though in a crystal with a gap a charged one may cost less.", "The remaining notes are on the crystal's structure and ground state.", "The gap in r²SCAN is typically 20 to 30% too narrow, by our tests."], "caution": "Some of these results are doubtful; see the notes after them.", "values": {"energy_to_exchange_two_nearby_atoms_eV": 6.26}, "structure": {"cell": {"a": 3.972, "c": 4.113}, "sites": [["Ba", "1a", 0, 0, 0], ["Ti", "1b", 0.5, 0.5, 0.4819], ["O", "1b", 0.5, 0.5, 0.0391], ["O", "2c", 0.5, 0, 0.5221]], "relaxed_in": "r²SCAN", "starting_structure": "a measured one from the Crystallography Open Database"}, "ground_state": {"method": "r²SCAN", "program": "dft", "energy_above_hull_meV_per_atom": 0, "magnetic_order": "none"}, "notes_on_the_results": {"notes": ["The cheapest pair is Ba–Ti (3.44 Å), whose exchange takes 6.26 eV.", "The exchanged Ti ends 1.1 Å from the site that it was given, so the energy is that of what the swap turns into, and not of a plain pair of antisites. The distances that shorten by 0.4 Å or more, to under 3.6 Å, are 1 O–Ti from 2.81 to 1.65 Å, 1 Ba–Ti from 3.97 to 3.03 Å, 3 O–Ti from 2.81 to 2.00 Å, 1 O–Ti from 2.92 to 2.01 Å, 2 Ti–Ti from 3.44 to 3.01 Å, 1 Ti–Ti from 3.53 to 3.12 Å and 9 more, which may include new bonds. Besides, 1 Ti, 1 Ba and 1 O move by 0.6 to 2.4 Å.", "The crystal's gap in r²SCAN is 2.23 eV, and the swap leaves no level deep in it, and no free electrons or holes.", "The swap is set against the supercell relaxed without it, which lies 0.06 eV under the undistorted crystal. A learned potential (PET-OMat) gave DFT its first guesses. It also pushed the atoms around this pair to look for other minima, and the lowest that it reached in that way led DFT to the form that counts. Also relaxed: Ba–Ti (3.44 Å) from its first guess, 0.48 eV higher; Ba–Ti (3.53 Å), 0.56 eV higher."]}, "run_times": {"this_property": ["The learned potential PET-OMat, relaxations of a supercell with an antisite pair (80 atoms, 2 defect positions): 42 s on 16 vCPUs (Intel Xeon).", "r²SCAN relaxation in a fixed cell, 4 runs (80 atoms, 2×2×2 k-mesh): from 3.0 min (9 steps) to 8.7 min (7 steps) on 16 vCPUs, summing to 22 min.", "r²SCAN single point, 8 runs (80 atoms): from 27 s (16 k-points) to 3.5 min (2×2×2 k-mesh, spin-polarised) on 16 vCPUs, summing to 13 min.", "r²SCAN single point, 2 runs (5 atoms): 3 s (256 k-points) and 3 s (128 k-points) on 4 vCPUs.", "Together these used 9.5 vCPU-hours.", "Its runs, timed or not, include those on the perfect crystal."]}}